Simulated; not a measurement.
{"formula": "Ba6Ge25", "space_group": "P4_132", "property": "relaxed structure and ground state", "method": {"name": "PBE+D3", "program": "dft", "in_general": "The crystal is relaxed with density functional theory in a plane-wave PAW code, using PBE+D3, with spin. That is PBE, a GGA functional, with the D3(BJ) correction for dispersion forces. DFT starts from a learned potential's guess (PET-MAD or PET-OMat) where that lies near the starting structure, and from the starting structure too where the guess goes far. A few collinear magnetic orders are tried wherever a moment survives, and the relaxation keeps the starting symmetry unless such an order lowers it. All this is at 0 K, for perfectly ordered crystals, without zero-point energy, spin–orbit coupling or a Hubbard U."}, "structure": {"cell": {"a": 14.564}, "sites": [["Ba", "4a", 0.375, 0.375, 0.375], ["Ba", "8c", 0.0589, 0.0589, 0.0589], ["Ba", "12d", 0.125, 0.1904, 0.4404], ["Ge", "8c", 0.2225, 0.2225, 0.2225], ["Ge", "8c", 0.8254, 0.8254, 0.8254], ["Ge", "12d", 0.125, 0.8302, 0.0802], ["Ge", "24e", -0.0005, 0.2983, 0.0424], ["Ge", "24e", 0.0111, 0.3766, 0.3156], ["Ge", "24e", 0.0849, 0.584, 0.65]], "relaxed_in": "PBE+D3", "starting_structure": "a measured one from the Crystallography Open Database", "before_relaxation": {"space_group": "P4_132", "cell": {"a": 14.556}, "sites": [["Ba", "4a", 0.375, 0.375, 0.375], ["Ba", "8c", 0.0607, 0.0607, 0.0607], ["Ba", "12d", 0.125, 0.1887, 0.4387], ["Ge", "8c", 0.2182, 0.2182, 0.2182], ["Ge", "8c", 0.8249, 0.8249, 0.8249], ["Ge", "12d", 0.125, 0.8309, 0.0809], ["Ge", "24e", 0.0001, 0.2962, 0.0429], ["Ge", "24e", 0.0101, 0.3767, 0.3147], ["Ge", "24e", 0.0834, 0.5847, 0.6468]]}}, "values": {"volume_Å3_per_atom": 24.91, "density_g_per_cm3": 5.68, "formation_energy_eV_per_atom": -0.332, "band_gap_eV": 0.0, "magnetic_order": "none"}, "measured": ["The calculation began from the structure of COD 8103608 (Carrillo-Cabrera et al., Zeitschrift fuer Kristallographie - New Crystal Structures, 2000)."], "notes_on_the_results": {"notes": ["Relaxed Ba₆Ge₂₅: space group P4_132, 124 atoms in the primitive cell, 24.91 Å³ per atom, 5.68 g/cm³", "Neighbours: Ba1 has 8 Ge (6 at 3.38 and 2 at 3.85 Å) [3 more Ge at 4.23 Å]. Ba2 has 19 Ge at 3.38 to 3.71 Å [1 more Ge at 4.13 Å]. Ba3 has 14 Ge at 3.31 to 4.00 Å [4 more Ge at 4.18 to 4.29 Å]. Ge1 has 3 Ge at 2.58 Å and 4 Ba (3 at 3.51 and 1 at 3.85 Å) [1 more Ba at 4.13 Å]. Ge2 has 4 Ge (1 at 2.50 and 3 at 2.57 Å) and 1 Ba at 3.39 Å [3 more Ba at 4.00 Å]. Ge3 has 4 Ge (2 at 2.49 and 2 at 2.59 Å) and 2 Ba at 3.48 Å. Ge4 and Ge5 have 4 Ge at 2.49 to 2.61 Å and 4 Ba at 3.38 to 3.92 Å [more Ge from 3.86 Å]. Ge6 has 3 Ge (1 at 2.49, 1 at 2.56 and 1 at 2.57 Å) and 3 Ba (1 at 3.31, 1 at 3.38 and 1 at 3.71 Å) [2 more Ba at 4.29 to 4.37 Å].", "Formation energy: −0.332 eV per atom, from bcc Ba (space group Im-3m) and Ge (space group Fd-3m).", "Magnetism: no moments survive from a start with parallel spins.", "Band gap (PBE+D3): none, so it is a metal. Its Fermi level lies about 0.4 eV above a gap of about 0.6 eV, with 16 electrons between them for every 124 atoms. The density of states at the Fermi level, averaged over about 0.1 eV, is 0.50 per eV per atom."]}, "run_times": {"this_calculation": ["The learned potential PET-MAD, first guess at the structure, which DFT may not use (124 atoms): 21 s on 4 vCPUs (AMD EPYC).", "PBE+D3 single point, 2 runs (124 atoms): 90 s (32 k-points) and 2.3 min (4 k-points, spin-polarised) on 16 vCPUs (AMD EPYC).", "PBE+D3 relaxation (124 atoms, 3×3×3 k-mesh, 5 steps): 3.2 min on 16 vCPUs (Intel Xeon).", "PBE+D3 single point with band energies (124 atoms, 3×3×3 k-mesh, bands at 26 k-points): 9.3 min on 16 vCPUs (Intel Xeon).", "s-dftd3, D3 dispersion energies at several volumes (124 atoms): 2 s on 4 vCPUs (Intel Xeon).", "Together these used 4.4 vCPU-hours."]}}